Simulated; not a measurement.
{"step": "CH3* + O* → CH2* + OH*", "face": "Ir(211)", "about": "Part of a network of reactions for the thermal atomic layer deposition of Ir on itself. The slab was cut from the crystal at rev-vdW-DF2's lattice (a = 3.859 Å), and is 8.5 Å thick, with its lowest 50% of atoms held. It has (111) terraces three atoms wide, between (100) steps. In rev-vdW-DF2's tests of this slab with Cl, CO and an adatom, a finer k-mesh than the energies' moved an energy of adsorption by up to 0.008 eV (0.4%), a wider cell (where the site was the same) by 0.009 eV (0.5%), and more held layers by 0.02 eV (1.2%), where the percentages are of those energies' mean size.", "method": "Plane-wave PAW DFT in our DFT code. rev-vdW-DF2 made the structures and vibrations, from starts that learned potentials proposed, and r²SCAN+rVV10, optB88-vdW and RPBE are single points on those structures. optB88-vdW is close kin to rev-vdW-DF2, so their agreement shows little, and RPBE has no dispersion, so it binds large fragments too weakly. A star marks what is adsorbed. Each fragment is alone in its cell on a clean face, where a film that grows is crowded and rough. Energies are electronic, with no zero-point energy unless they say so. The slab is Ir72, with its lowest 36 atoms held, in a cell of 1.09 nm² by 25 Å, with a dipole correction. Its k-mesh is 2×2 shifted for structures and 3×3 shifted for energies, which are extrapolated from a Gaussian smearing of 0.2 eV. Each energy had a search for lower electronic states. rev-vdW-DF2's also tested for a magnet, and the other methods have spin only where it found one. Wavenumbers are with the slab held still, so by the reduced mass the stretch of a bond to one of its atoms is too low, by up to about half where that atom is much the lighter. Reactants and products are each at their lowest found, and apart, from runs that aren't among those timed here. Atoms count as bonded within 1.22 times the sum of their covalent radii plus 0.1 Å, and hollows of different stacking aren't told apart.", "search": "The learned potential PET-MAD began 18 scans and 40 guesses with the bonds half made, and refined the lowest, which it also tried at 24 other places. Another learned potential climbed from 32 copies of the lowest tops. DFT tried 2 of the lowest paths, and a lower one may exist. Moves between sites and conformers are taken to be faster than the step. One calculator jumped between all these structures, which is the likely cause of any warning on its trajectory's energy.", "known_errors": ["Against 15 barriers of small molecules on Ru, Rh, Ir and NiAl, derived from measurements (three are those of functionals that match molecular beams, one of them RPBE), the mean absolute error was 0.41 eV (46% of the mean size) in rev-vdW-DF2, 0.50 (55%) in r²SCAN+rVV10, 0.35 (39%) in optB88-vdW and 0.16 (18%) in RPBE. On average rev-vdW-DF2 put the 7 from the gas 0.56 eV (77%) too low, the 5 splittings on the surface 0.29 eV (31%) too low and the 3 recombinations 0.28 eV (22%) too high. In rev-vdW-DF2, 29 differences between them of over 0.2 eV (0.87 on average) were 58% off, and 86% had the right sign. So rev-vdW-DF2 missed our pass mark (0.2 eV and 25%, with differences under 50% off and 85% right in sign). RPBE met it. Trends between faces are barely tested. No measured case had a halogen, a precursor or a large ligand, or was on Mo or a silicide.", "A random 162 steps were searched again on PET-MAD alone, about three times as hard and from another seed. In rev-vdW-DF2 its top was over 0.1 eV lower (about 14% of a typical barrier) in 24, and that much higher in 11. Only 10 of the lower ones were converged saddles that lead to the products, and those were at most 0.5 eV lower.", "As a test of the program alone, VASP made r²SCAN+rVV10 single points on the same structures for 1099 steps of smaller fragments without spin. Its barriers differed from our DFT code's by a mean 0.004 eV (0.6% of their mean size), and by at most 0.03."], "outcome": "The top is a saddle that was converged on DFT's forces, with a negative curvature along its mode. DFT relaxations from its two sides gave the structures before and after it. Those could stop at 0.05 eV/Å, so either may be a shelf and no true minimum.", "top_above_the_reactants_eV": {"rev-vdW-DF2": 1.49, "r²SCAN+rVV10": 1.57, "optB88-vdW": 1.53, "RPBE": 1.5, "range": "0.08 eV, 5% of their mean size (0.08 eV without RPBE)"}, "reaction_energy_eV": {"rev-vdW-DF2": -0.15, "r²SCAN+rVV10": -0.16, "optB88-vdW": -0.16, "RPBE": -0.13, "range": "0.03 eV, 20% of their mean size (0.01 eV without RPBE)", "signs": "agree"}, "rates": {"about": "By transition-state theory, at kT/h over the highest in free energy of the top and the two sides, with no tunnelling, diffusion or count of equivalent paths. Where two fragments meet, a constant is per site, and is to be multiplied by both coverages. The adsorbate's atoms vibrate harmonically on a rigid slab, with imaginary modes and those under 50 cm⁻¹ raised to that, which understates the entropy of what is loosely bound.", "°C": [200, 300, 400], "forward": {"rev-vdW-DF2_zero_point_change_to_the_top_eV": -0.13, "rev-vdW-DF2_prefactor_over_the_top_at_300_°C_per_s": "1.3e+13", "log10_rate_constant_per_s": {"rev-vdW-DF2": [-1.5, 1.1, 3.0], "r²SCAN+rVV10": [-2.3, 0.4, 2.4], "optB88-vdW": [-1.9, 0.8, 2.7], "RPBE": [-1.6, 1.0, 2.9], "range": [0.8, 0.7, 0.6], "range_without_RPBE": [0.8, 0.7, 0.6]}}, "backward": {"rev-vdW-DF2_zero_point_change_to_the_top_eV": -0.16, "rev-vdW-DF2_prefactor_over_the_top_at_300_°C_per_s": "1.0e+13", "log10_rate_constant_per_s": {"rev-vdW-DF2": [-2.8, 0.0, 2.0], "r²SCAN+rVV10": [-3.8, -0.8, 1.3], "optB88-vdW": [-3.3, -0.4, 1.6], "RPBE": [-2.7, 0.1, 2.1], "range": [1.1, 0.9, 0.8], "range_without_RPBE": [1.0, 0.8, 0.7]}}}, "in_rev-vdW-DF2": {"apart": {"CH3*": "C to 2 Ir; H to 1 Ir", "O*": "O to 2 Ir", "CH2*": "C to 2 Ir", "OH*": "O to 2 Ir"}, "along_the_path": {"before": {"eV_against_the_top_on_the_structures_mesh": -1.3, "parting_C1–H2_Å": 1.1, "forming_H2–O5_Å": 3.6, "bonded": "C to 1 Ir; O to 2 Ir"}, "top": {"eV_against_the_top_on_the_structures_mesh": 0.0, "parting_C1–H2_Å": 1.62, "forming_H2–O5_Å": 1.37, "bonded": "C to 2 Ir; H to 1 Ir; O to 2 Ir"}, "after": {"eV_against_the_top_on_the_structures_mesh": -1.4, "parting_C1–H2_Å": 3.19, "forming_H2–O5_Å": 0.98, "bonded": "C to 2 Ir; O to 2 Ir"}}, "at_the_top": {"bonds_to_the_slab_Å": {"C1–Ir(s)": [2.08, 2.16], "H2–Ir(s)": [1.76], "O5–Ir(s)": [1.94, 2.17]}, "own_bonds_Å": {"C1–H3": 1.1, "C1–H4": 1.1}, "bader_charge_e": -0.73, "bader_charges_e": {"C1": -0.36, "H2": 0.31, "H3": 0.06, "H4": 0.06, "O5": -0.81}, "work_function_eV": {"clean": 5.53, "with_it": 5.35}, "d_band_centre_of_the_bonded_atoms_when_clean_eV": -1.9, "largest_move_of_a_slab_atom_Å": 0.11, "wavenumbers_cm-1": "1509i 93 132 219 319 396 526 556 675 861 897 1327 1604 2946 3032", "structure_Å": "C1 0.00 0.00 1.71; H2 -1.28 0.99 1.81; H3 0.68 0.73 2.17; H4 -0.45 -0.69 2.44; O5 -2.21 1.97 1.53; Ir(s) -1.20 0.72 0.07; Ir(s) 0.80 -1.00 0.07; Ir(s) -3.41 2.48 0.10"}}, "run_times": ["a search for a fragment's poses with the learned potential PET-MAD (76 atoms): 138 s on 16 vCPUs (Intel Xeon).", "a search for a step's saddles with the learned potential PET-MAD (77 atoms): 1,291 s on 16 vCPUs (AMD EPYC).", "rev-vdW-DF2 search for a saddle and its ends in our DFT code, with the learned potential PET-MAD choosing the steps (77 atoms): 622 s on 16 vCPUs (AMD EPYC).", "rev-vdW-DF2 relaxation of a slab in our DFT code (72 atoms): 37 s on 16 vCPUs (AMD EPYC).", "rev-vdW-DF2 single point on a slab in our DFT code, with a search for lower electronic states, 3 runs (72 to 77 atoms): 23 to 545 s each on 16 vCPUs (AMD EPYC, Intel Xeon).", "r²SCAN+rVV10 single point on a slab in our DFT code, with a search for lower electronic states, 2 runs (72 to 77 atoms): 120 to 165 s each on 16 vCPUs (AMD EPYC).", "optB88-vdW single point on a slab in our DFT code, with a search for lower electronic states, 2 runs (72 to 77 atoms): 48 to 211 s each on 16 vCPUs (AMD EPYC, Intel Xeon).", "RPBE single point on a slab in our DFT code, with a search for lower electronic states, 2 runs (72 to 77 atoms): 37 to 142 s each on 16 vCPUs (AMD EPYC, Intel Xeon).", "searches for saddles and their ends with a learned potential, and not DFT (77 atoms): 19 s on one shared H100.", "rev-vdW-DF2 force constants of an adsorbate by finite differences in our DFT code (77 atoms): 957 s on 16 vCPUs (Intel Xeon)."]}